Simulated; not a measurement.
{"formula": "Sc4PdGaAl2", "space_group": "R-3m", "property": "optical response and colour of a metal", "method": {"name": "r²SCAN", "program": "dft", "known_error": "In our tests on 21 metals, its reflectance near 633 nm missed the measured one by 4 percentage points in the median, but by 19 to 28 in copper, TiN and AuAl₂, and in an earlier test by 38 in VN."}, "notes": ["The spectrum is that of independent particles, without local fields or spin–orbit coupling. The free electrons' damping isn't calculated, but taken as 0.1 eV. The transitions between bands are smeared by 0.1 eV, and their lifetimes, which would smooth peaks and dips, are left out.", "A reflectance is a flat surface's at normal incidence, and the colour is that of its mirror reflection in daylight. They and ε are means over polarisations. The film is free-standing and has that mean ε, and the sunlight is AM1.5G. The sphere is far smaller than the wavelength, and a value for a range is a mean over photon energy.", "The lowest plasmon is taken as the first energy at which ε₁ rises through zero with an ε₂ under 2, or under 5 if that zero is sharp. The strongest peak of energy loss can lie far higher. Over 8 eV ε₁ often grazes zero, so the plasmon can be many eV wide, and another zero could have counted. Its energy hasn't been tested against measurement."], "values": {"unscreened_plasma_energy_of_free_electrons_eV": 3.36, "least_unscreened_plasma_energy_over_polarisations_eV": 3.07, "polarisation_of_plasmon_and_onset": "across c", "lowest_plasmon_eV": 13.87, "interband_onset_eV": null, "reflectance_percent": {"450 nm": 46, "550 nm": 50, "633 nm": 50, "650 nm": 50}, "permittivity_at_633_nm": {"ε1": 2.4, "ε2": 18}, "interband_ε2": {"0.5 eV": 38, "0.75 eV": 31, "1 eV": 27, "1.25 eV": 22, "1.5 eV": 21, "2 eV": 18, "3 eV": 14, "5 eV": 9.2}, "colour_CIELAB": {"L*": 76, "a*": 0, "b*": 4, "C*": 4}, "sunlight_absorbed_by_an_opaque_piece_percent": 47, "daylight_through_a_10_nm_film_percent": 27, "width_of_hyperbolic_range_eV": 0.0, "absorption_of_a_small_sphere_in_water_um2_per_um3": {"400 to 700 nm": 16, "700 to 1350 nm": 6.1}, "mean_interband_ε2_from_800_to_2500_nm": 27}, "structure": {"cell": {"a": 4.747, "c": 23.27}, "sites": [["Sc", "6c", 0, 0, 0.1245], ["Sc", "6c", 0, 0, 0.3747], ["Pd", "3a", 0, 0, 0], ["Ga", "3b", 0, 0, 0.5], ["Al", "6c", 0, 0, 0.2515]], "relaxed_in": "r²SCAN", "starting_structure": "a calculated one from the Alexandria database"}, "ground_state": {"method": "r²SCAN", "program": "dft", "energy_above_hull_meV_per_atom": 84, "magnetic_order": "none"}, "notes_on_the_results": {"notes": ["The free electrons' plasma energy is 3.36 eV (3.5 across c and 3.1 along c). The plasmon is given for light polarised across c, where the crystal conducts best. That polarisation's ε₁ first rises through zero at 0.81 eV, but with an ε₂ of 28 that is too damped to count as a plasmon. The lowest zero that is sharp, or has little loss, is the plasmon at 13.87 eV.", "For light polarised across c, the ε₂ of the transitions between bands is already over 1 at 0.3 eV, the lowest energy that is looked at, so no onset is given. A clear window, in which it stays under 1 just above the plasmon, is looked for only where the plasmon lies under 5 eV.", "At 633 nm, depending on the polarisation, it reflects 49% across c and 52% along c, a contrast of 3 points.", "The absorption of a small sphere of it in water has no strong, clear peak between 0.5 and 5 eV, but rises to 57 μm² per μm³ by 5 eV. The sphere's plasmon needs ε₁ near −3.5 and a small ε₂.", "From 0.82 eV to 1.22 eV, ε₁ is negative for one polarisation and positive for another, and that is the widest of several such stretches. But to count as hyperbolic it has to be larger in size than ε₂ in both, and no such range is 0.05 eV wide. Within that stretch it comes nearest at 1.13 eV, where ε is 2.1 + 25i across c and −2.2 + 24i along c."]}, "run_times": {"this_property": ["r²SCAN single point with independent-particle optics (8 atoms, 500 k-points, 112 bands, k·p interpolation between the k-points): 78 s on 4 vCPUs (AMD EPYC)."]}}